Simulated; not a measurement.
{"film": "amorphous In–Ga–Zn oxide (In:Ga:Zn = 3:2:1)", "defect": "none", "method": "Plane-wave PAW DFT in VASP 6.6.1, with the potentials In_d, Ga_d_GW, Zn, O and H, at 450 eV, in a periodic amorphous cell of about 72 metal atoms, made self-consistent at the one k-point (¼, ¼, ¼). Each run begins with a rough one in PBEsol, which in a charged cell gives a BRMIX warning, as it starts from neutral atoms. Every run is a single point at a structure that r²SCAN relaxed in our DFT code, in a cell that a learned potential had quenched. r²SCAN and LAK are meta-GGAs, and HSE06 is a screened hybrid. A shift is a core electron's binding energy, as XPS sees it, less its element's mean in the perfect cell. An initial-state shift has no hole, and is that of the depth of r²SCAN's 1s level, for the metals too. A shift with the hole comes from the cost in total energy of taking an electron from one atom's O 1s, In 3d, Ga 2p or Zn 2p shell and out of the cell, while the valence electrons relax, without spin, and the atoms and the other core electrons are held. That cost less the 1s level's depth is set against its mean over eight O, or two atoms of that metal, drawn at random from the perfect cell, and the difference is added to the initial-state shift. So a cell's drawn atoms of one element have the same mean shift in every method, and the methods' agreement on the metals is partly by construction. The crystals were relaxed in r²SCAN in VASP, and then run likewise. In, Ga and Zn count as bonded to O within 2.65, 2.35 and 2.5 Å, and to H within 2.45, 2.2 and 2.25, and H to O within 1.3.", "film's_making": "The film is modelled by 8 cubic, periodic and stoichiometric cells of 174 atoms, with no surface and no hydrogen of their own. A learned potential cooled each from a melt, at 10 K/ps from 1,900 to 700 K, at no pressure. r²SCAN relaxed the cells to zero pressure, though a cube keeps a shear stress of about 1 GPa, and aged them: it put a vacancy (neutral, and +2) or a proton at each O, or a hydride beside each metal atom, relaxed, undid that and relaxed again, and kept any form that was over 0.04 eV lower with no O–O or metal–metal bond. A wider search can still find lower ones. A sputtered or ALD film isn't made so, and its structure may differ.", "known_errors": "An initial-state shift can have the wrong sign beside a defect: in our first 450 or so defects, r²SCAN's hole added 0.4 to 1.0 eV at a hydroxyl, and took 0.3 to 1.0 eV from a metal with trapped electrons, 0.2 ± 0.1 from a hydride's metal and 0.1 ± 0.2 from an O beside a vacancy. Beside a charged defect that was alone, with no free carriers, the shifts would be roughly 0.2 eV higher for each positive charge and lower for each negative one, which can be 100% of them, and that isn't added. The few drawn atoms leave the zero of the shifts with a hole unsure by about 0.04 eV, or 8% of a shift of 0.5 eV. In five defects' cells, a cutoff of 600 eV or four k-points moved r²SCAN's shifts by at most 0.01 eV, or 2% of their mean size. Between gases, such shifts were within about 5% of those of PySCF with all electrons, though each metal had only two or three gases. No larger cell was tried, and no second code has repeated a film.", "lab_check": "Against hydroxyls' measured O 1s shifts in eight crystalline hydroxides and oxyhydroxides, r²SCAN's were 14% (0.16 eV) off on average, mostly too small, which passes our bar of 25%. LAK's and HSE06's were 12% off. In amorphous InGaZnO₄, ZnGa₂O₄ and ZnAl₂O₄, seven separations of O 1s from a metal's line, less the same in that metal's own oxide, were 92% (0.23 eV) off in r²SCAN, which misses that bar, though the sources themselves scatter by 0.1 to 0.3 eV. The shifts of metal–metal bonds in GaSe and InSe had the right sign and were 33% too small, but are too few for a test. No shift at a vacancy or a hydride was checked.", "summary_of": "XPS shifts", "density_g/cm³": 6.15, "cells": 8, "the Ga 2p shift of an atom drawn at random, with the hole, in eV": {"values": 16, "mean": {"r²SCAN": 0.05, "LAK": 0.05, "HSE06": 0.05}, "standard_deviation": {"r²SCAN": 0.24, "LAK": 0.24, "HSE06": 0.24}, "least": {"r²SCAN": -0.22, "LAK": -0.24, "HSE06": -0.22}, "most": {"r²SCAN": 0.76, "LAK": 0.79, "HSE06": 0.78}, "mean_by_the_atom's_neighbours,_or_for_a_hydroxyl's_H_by_its_O's": {"4 O (13 values)": {"r²SCAN": 0.07, "LAK": 0.07, "HSE06": 0.07}, "5 O (3 values)": {"r²SCAN": -0.05, "LAK": -0.04, "HSE06": -0.05}}}, "the In 3d shift of an atom drawn at random, with the hole, in eV": {"values": 16, "mean": {"r²SCAN": 0.05, "LAK": 0.05, "HSE06": 0.05}, "standard_deviation": {"r²SCAN": 0.24, "LAK": 0.25, "HSE06": 0.25}, "least": {"r²SCAN": -0.51, "LAK": -0.53, "HSE06": -0.52}, "most": {"r²SCAN": 0.47, "LAK": 0.48, "HSE06": 0.49}, "mean_by_the_atom's_neighbours,_or_for_a_hydroxyl's_H_by_its_O's": {"5 O (7 values)": {"r²SCAN": 0.17, "LAK": 0.17, "HSE06": 0.17}, "6 O (8 values)": {"r²SCAN": -0.08, "LAK": -0.08, "HSE06": -0.08}}}, "the O 1s shift of an atom drawn at random, with the hole, in eV": {"values": 64, "mean": {"r²SCAN": -0.05, "LAK": -0.05, "HSE06": -0.05}, "standard_deviation": {"r²SCAN": 0.36, "LAK": 0.36, "HSE06": 0.36}, "least": {"r²SCAN": -0.89, "LAK": -0.92, "HSE06": -0.93}, "most": {"r²SCAN": 0.66, "LAK": 0.67, "HSE06": 0.68}, "mean_by_the_atom's_neighbours,_or_for_a_hydroxyl's_H_by_its_O's": {"In2Ga (16 values)": {"r²SCAN": -0.07, "LAK": -0.06, "HSE06": -0.07}, "In2Ga2 (6 values)": {"r²SCAN": 0.31, "LAK": 0.32, "HSE06": 0.32}, "In2GaZn (4 values)": {"r²SCAN": 0.22, "LAK": 0.22, "HSE06": 0.23}, "In2Zn (3 values)": {"r²SCAN": -0.4, "LAK": -0.4, "HSE06": -0.41}, "In3Ga (7 values)": {"r²SCAN": 0.0, "LAK": -0.01, "HSE06": 0.01}, "In3Zn (5 values)": {"r²SCAN": -0.12, "LAK": -0.12, "HSE06": -0.11}, "In4 (5 values)": {"r²SCAN": -0.27, "LAK": -0.28, "HSE06": -0.26}, "InGa2 (3 values)": {"r²SCAN": -0.41, "LAK": -0.41, "HSE06": -0.42}}}, "the Zn 2p shift of an atom drawn at random, with the hole, in eV": {"values": 16, "mean": {"r²SCAN": -0.01, "LAK": -0.01, "HSE06": -0.01}, "standard_deviation": {"r²SCAN": 0.21, "LAK": 0.22, "HSE06": 0.21}, "least": {"r²SCAN": -0.47, "LAK": -0.48, "HSE06": -0.47}, "most": {"r²SCAN": 0.32, "LAK": 0.31, "HSE06": 0.33}, "mean_by_the_atom's_neighbours,_or_for_a_hydroxyl's_H_by_its_O's": {"4 O (9 values)": {"r²SCAN": 0.09, "LAK": 0.09, "HSE06": 0.1}, "5 O (6 values)": {"r²SCAN": -0.17, "LAK": -0.17, "HSE06": -0.18}}}, "the binding energy of O 1s less Ga 2p's, less the same in crystalline β-Ga₂O₃, in eV": {"values": 8, "mean": {"r²SCAN": -0.36, "LAK": -0.34, "HSE06": -0.36}, "standard_deviation": {"r²SCAN": 0.05, "LAK": 0.05, "HSE06": 0.05}, "least": {"r²SCAN": -0.42, "LAK": -0.39, "HSE06": -0.41}, "most": {"r²SCAN": -0.28, "LAK": -0.26, "HSE06": -0.26}}, "the binding energy of O 1s less In 3d's, less the same in crystalline In₂O₃, in eV": {"values": 8, "mean": {"r²SCAN": 0.09, "LAK": 0.09, "HSE06": 0.06}, "standard_deviation": {"r²SCAN": 0.06, "LAK": 0.06, "HSE06": 0.07}, "least": {"r²SCAN": 0.01, "LAK": 0.0, "HSE06": -0.04}, "most": {"r²SCAN": 0.18, "LAK": 0.18, "HSE06": 0.17}}, "the binding energy of O 1s less Zn 2p's, less the same in crystalline ZnO, in eV": {"values": 8, "mean": {"r²SCAN": -0.34, "LAK": -0.33, "HSE06": -0.3}, "standard_deviation": {"r²SCAN": 0.06, "LAK": 0.07, "HSE06": 0.06}, "least": {"r²SCAN": -0.42, "LAK": -0.41, "HSE06": -0.38}, "most": {"r²SCAN": -0.25, "LAK": -0.22, "HSE06": -0.21}}}